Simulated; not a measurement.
{"material": "Fm-3m Au(111) on Fm-3m PtSn₂(111)", "family": "joints between two conductors", "design": {"substrate": "PtSn2", "film": "Au", "fit": 1}, "method": "One abrupt interface between two stoichiometric slabs in vacuum, at 0 K, with the film strained to the substrate. Indices are on the axes of each space group's standard setting. Each crystal was relaxed beforehand in r²SCAN+rVV10 in VASP. The learned potential PET-MAD ranked its faces and endings, and with D3 chose the arrangement, and but for magnetic metals and some other magnets set the film's thinning and inner displacements and each slab's far face, which DFT holds as they are. r²SCAN+rVV10 in our DFT code (PAW, 480 eV, dipole correction) relaxed up to 6 Å on each side of the interface, and the same atoms of each slab alone, for up to three pairs of endings. The values are those of the pair with the highest work of separation less the cost of its two cuts, which is the potential's less what the bare slabs gain in DFT.", "check_against_measurements": {"summary": "The works were compared with published values for 30 pairs. The 6 pairs of solid elements, whose values rest on estimated surface energies, were 0.27 J/m² off (root mean square), but the 24 of a metal on a carbide, nitride or boride, mostly measured as liquid drops and then raised by 28% (the median by which the solid metals' calculated surface energies exceed their liquids' measured surface tensions), were 1.3 J/m² too high on average, and their differences hardly beat predicting none (1.15 against 1.26 J/m²). The work functions of 41 faces, nearly all of elements, were 0.31 eV off, and 0.11 eV too low on average. Works between other compounds, and the distance, are unchecked. About a fifth of the library was added after this comparison: most of its magnets, ordered alloys and semimetals, every crystal of over 24 atoms, and those with Pr, Nd or a noble gas.", "properties": {"work of separation": {"bar": "missed, with an error in a change of 1.18 J/m², against a bar of 0.45 and 1.44 for predicting no change", "least_change_taken_as_resolved": "1.45 J/m²"}, "contact potential": {"bar": "missed, with an error in a change of 0.41 eV, against a bar of 0.30 and 0.82 for predicting no change", "least_change_taken_as_resolved": "0.45 eV"}}}, "warnings": ["Nothing tests how far the two crystals would react in time, or whether this interface could be grown. Other faces, endings or oxygen contents can give very different values."], "substrate": {"formula": "PtSn2", "space_group": "Fm-3m", "lattice_lengths_A": [6.455, 6.455, 6.455], "face": "(111)", "cells_in_the_ending": 1, "outer_planes_before_relaxing": "Sn, Pt at 0.9 Å, Sn at 1.9 Å", "on_the_relaxed_bare_face": "each element's outermost atom lies at a depth of 0.0 Å for Sn and 1.1 Å for Pt", "bare_work_function_eV": 4.33}, "film": {"formula": "Au", "space_group": "Fm-3m", "lattice_lengths_A": [4.112, 4.112, 4.112], "face": "(111)", "cells_in_the_ending": 1, "outer_planes_before_relaxing": "Au, Au at 2.4 Å", "note": "The lattice lengths are the unstrained crystal's, and the bare levels the strained film's.", "bare_work_function_eV": 5.2}, "fit": "7 cells of Au(111) on 3 of PtSn₂(111), with [2-31] along [1-21], in 54.1 Å² and 71 atoms; the film is strained by +2.8% and +2.8% in the plane and −3.6% along its normal", "values": {"work_of_separation_J_per_m2": 1.73, "shortest_distance_across_A": 2.59, "contact_potential_eV": 0.87}, "standard_errors": {}, "definitions": {"work_of_separation_J_per_m2": "The energy to part the interface into two relaxed slabs, with the film still strained.", "shortest_distance_across_A": "The shortest distance between an atom of the substrate and one of the film.", "contact_potential_eV": "The film's work function less the substrate's, on the bare faces that join."}, "search": ["the learned potential PET-MAD, with D3's dispersion, relaxed 32 placings, and has a work of separation of 1.70 J/m² for this one", "PtSn₂ ends, before relaxing and in one cell of its face, in Sn, Pt at 0.9 Å, Sn at 1.9 Å"], "other_endings": [], "bonding": "shortest distance across 2.59 Å (Au–Sn, the film's atom first); contacts within 1.17 times their covalent radii and 0.7 Å of both atoms' shortest: Au–Sn 12.9 per nm² at 2.59–2.80 Å, Au–Pt 5.5 per nm² at 3.02–3.09 Å", "structure": {"cell_A": [[0.0, 7.906, 0.0], [-6.846, -3.953, 0.0], [0.0, 0.0, 38.4]], "symbols": "Sn Pt Sn Sn Pt Sn Sn Pt Sn Sn Pt Sn Sn Pt Sn Sn Pt Sn Sn Pt Sn Sn Pt Sn Sn Pt Sn Sn Pt Sn Sn Pt Sn Sn Pt Sn Au Au Au Au Au Au Au Au Au Au Au Au Au Au Au Au Au Au Au Au Au Au Au Au Au Au Au Au Au Au Au Au Au Au Au", "substrate_atoms": 36, "positions_from_the_learned_potential_A": [[-4.57, 2.62, 6.96], [-4.56, -0.01, 8.07], [-2.28, 1.31, 8.85], [-4.56, -0.0, 10.77], [-2.28, 1.32, 11.69], [-4.56, 2.64, 12.62], [-2.28, 1.32, 14.48], [-4.56, 2.64, 15.42], [-4.57, 0.0, 16.32], [-4.56, 2.65, 18.2], [-4.56, -0.01, 19.04], [-2.3, 1.33, 20.08], [-0.0, 2.62, 6.96], [-6.85, 3.94, 8.07], [-4.56, 5.26, 8.85], [-0.0, 7.9, 10.77], [-4.56, 5.27, 11.69], [-6.85, -1.32, 12.62], [-4.56, 5.27, 14.48], [-0.01, 2.64, 15.42], [-6.84, 3.95, 16.34], [-0.01, 2.62, 18.2], [-6.84, -3.93, 19.1], [-4.55, -2.6, 20.03], [-2.28, 6.58, 6.96], [-2.28, 3.94, 8.07], [-6.84, 1.31, 8.85], [-2.28, 3.95, 10.77], [-6.85, 1.32, 11.69], [-2.28, 6.59, 12.62], [-6.85, 1.32, 14.48], [-2.28, -1.32, 15.42], [-2.28, 3.96, 16.33], [-2.28, -1.29, 18.19], [-2.29, 3.97, 19.08], [-6.84, 1.31, 19.89], [-6.42, -0.24, 31.44], [-6.74, 1.45, 29.11], [-5.12, 0.89, 26.83], [-6.37, -0.32, 24.56], [-6.72, 1.43, 22.47], [-3.49, 0.32, 31.44], [-3.81, 2.02, 29.11], [-2.18, 1.45, 26.83], [-3.52, 0.31, 24.53], [-3.85, 2.1, 22.28], [-4.46, -2.5, 31.44], [-4.79, -0.8, 29.11], [-3.16, -1.37, 26.83], [-4.46, -2.5, 24.37], [-4.74, -0.64, 22.0], [-0.55, 0.89, 31.44], [-0.88, 2.58, 29.11], [-6.09, -1.93, 26.83], [-0.55, 0.87, 24.54], [-0.82, 2.58, 22.22], [-1.53, 5.97, 31.44], [-1.85, -0.24, 29.11], [-0.23, 7.1, 26.83], [-1.6, 5.96, 24.56], [-1.88, -0.34, 22.25], [-2.51, 3.15, 31.44], [-2.83, 4.84, 29.11], [-1.2, 4.28, 26.83], [-2.49, 3.18, 24.55], [-2.71, 4.74, 22.05], [-5.44, 2.58, 31.44], [-5.77, 4.28, 29.11], [-4.14, 3.71, 26.83], [-5.41, 2.65, 24.58], [-5.95, 4.21, 22.09]], "relaxed_positions_A": [[-4.57, 2.62, 6.96], [-4.56, -0.01, 8.07], [-2.28, 1.31, 8.85], [-4.56, -0.0, 10.77], [-2.28, 1.32, 11.69], [-4.56, 2.64, 12.62], [-2.28, 1.32, 14.48], [-4.56, 2.63, 15.42], [-4.54, 0.0, 16.37], [-4.5, 2.65, 18.24], [-4.53, 0.03, 19.09], [-2.23, 1.35, 20.17], [-0.0, 2.62, 6.96], [-6.85, 3.94, 8.07], [-4.56, 5.26, 8.85], [-0.0, 7.9, 10.77], [-4.56, 5.27, 11.69], [-6.85, -1.32, 12.62], [-4.56, 5.27, 14.48], [0.01, 2.63, 15.44], [-6.82, 3.94, 16.38], [0.03, 2.64, 18.24], [-6.8, -3.92, 19.09], [-4.54, -2.58, 20.14], [-2.28, 6.58, 6.96], [-2.28, 3.94, 8.07], [-6.84, 1.31, 8.85], [-2.28, 3.95, 10.77], [-6.85, 1.32, 11.69], [-2.28, 6.59, 12.62], [-6.85, 1.32, 14.48], [-2.27, -1.32, 15.43], [-2.26, 3.95, 16.38], [-2.26, -1.27, 18.24], [-2.26, 3.99, 19.09], [-6.83, 1.34, 19.92], [-6.48, -0.28, 31.42], [-6.8, 1.41, 29.1], [-5.17, 0.85, 26.82], [-6.41, -0.38, 24.58], [-6.75, 1.39, 22.51], [-3.54, 0.28, 31.42], [-3.87, 1.98, 29.1], [-2.24, 1.41, 26.82], [-3.56, 0.3, 24.54], [-3.88, 2.1, 22.26], [-4.52, -2.54, 31.42], [-4.85, -0.85, 29.1], [-3.22, -1.41, 26.82], [-4.49, -2.52, 24.29], [-4.76, -0.61, 22.03], [-0.61, 0.85, 31.42], [-0.93, 2.54, 29.1], [-6.15, -1.98, 26.82], [-0.58, 0.81, 24.55], [-0.76, 2.49, 22.26], [-1.59, 5.93, 31.42], [-1.91, -0.28, 29.1], [-0.28, 7.06, 26.82], [-1.68, 5.91, 24.59], [-1.94, -0.45, 22.27], [-2.57, 3.1, 31.42], [-2.89, 4.8, 29.1], [-1.26, 4.23, 26.82], [-2.52, 3.11, 24.55], [-2.65, 4.62, 22.02], [-5.5, 2.54, 31.42], [-5.82, 4.23, 29.1], [-4.2, 3.67, 26.82], [-5.44, 2.64, 24.58], [-6.01, 4.12, 22.07]], "largest_force_eV_per_A": 0.03}, "run_times": ["structure search with the learned potential PET-MAD and D3 (71 atoms): 102 s on 16 vCPUs (AMD EPYC).", "r²SCAN+rVV10 relaxation of a slab in our DFT code, 3 runs (35 to 71 atoms): 14 to 115 s each on 16 vCPUs (AMD EPYC).", "r²SCAN+rVV10 single point of a slab in our DFT code, 3 runs (35 to 71 atoms): 34 to 345 s each on 16 vCPUs (AMD EPYC, Intel Xeon)."]}